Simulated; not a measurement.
{"subject": "A step of wet etching: the Si–Cl bond of Si(SiH₃)₃–Cl, attacked in water by F⁻, with 1 further water molecule", "context": "The cluster is a free molecule that stands for one site of silicon after a halogen's etch, with no lattice to hold it. The etchant is met in ammonium fluoride and buffered HF. Clusters and etchants are crossed systematically, so this needn't be a workable etch, and one step's rate isn't a film's etch rate.", "cluster_smiles": "[SiH3][Si:1]([SiH3])([SiH3])[Cl:2]", "etchant_smiles": "[F-:3]", "numbered_atoms": "1 is the centre, 2 leaves it, and 3 or an atom like it attacks. Protons on N, O, S and halogens are free to move, so the names are of the starting forms.", "total_charge": -1, "method": {"search": "A learned potential (OrbMol-v2), with a correction for the solvent that we fitted to DFT, searched at random for the complexes, intermediates and saddles, with protons passing directly or by way of the other molecules. It kept only paths on which the named etchant breaks the named bond, though a water may bind the centre too, and which leave the cluster's other bonds whole. So an attack by another of the molecules, on another bond or on a capping group may be faster. Most of that search ran on a quicker network that we taught to copy the potential, which then refined the lowest. All structures are closed shells, so no path by way of radicals, or of the solid's own electrons and holes, was searched.", "structures_and_vibrations": "B3LYP-D4 in PySCF, in a C-PCM continuum of water with SMD's radii (but at least 2 Å for metals), then converged the lowest candidates, followed each saddle downhill to both its ends by relaxations in short steps, and gave the vibrations, by differences of its forces. Its basis is def2-SVP on H to F, and def2-TZVP on heavier atoms without the main groups' f functions, with diffuse functions on N, chalcogens and halogens. Every structure, vibration and energy here is from DFT or beyond. ", "energies": "Final energies are single points by PySCF, in the def2-TZVPD basis with density fitting, in SMD's continuum of water at 25 °C, with SMD18's radii for Br and I and at least 2 Å for each metal. Elements past Kr have def2's scalar-relativistic core potentials, and there is no other relativity, no spin–orbit coupling and no counterpoise correction. The second continuum is C-PCM, with 1.2 times the van der Waals radii (1.32 Å for H, and at least 2.4 Å for metals) and no surface tensions. The values in a vacuum are on the same structures. There most ions with two or more negative charges don't bind their last electrons, which only the basis holds in. CCSD(T) is a composite estimate of its basis limit in a vacuum, with ωB97M-V's solvation energy added: Hartree–Fock in quadruple zeta, MP2's correlation extrapolated from triple and quadruple zeta (both by PySCF), and Psi4's DLPNO-CCSD(T) less its local MP2 in triple zeta, with its normal cut-offs, but for a tight one on pairs and looser ones on triples. The bases are jun-cc-pV(n+d)Z for H, B to F and Al to Cl, cc-pwCVnZ for the d block, and aug-cc-pwCVnZ less its highest diffuse shell for the heavier p block, with core potentials from Cu on. The d block's outer cores and the heavier p block's d shells are correlated, and other cores are frozen. On 14 small reactions of ours, the local approximation was 0.014 eV (0.6% of their mean size) from canonical CCSD(T) on average, and at most 0.04 eV (3%), and bound every complex a little too weakly.", "charges_and_bond_orders": "Charges, Wiberg's bond orders (both in intrinsic atomic orbitals) and frontier levels are ωB97M-V's in SMD. Atoms are numbered by their lines in that point's own structure, and angles are in degrees.", "free_energies": "A free energy adds to each method's energy the zero-point and thermal terms of a rigid rotor and harmonic oscillator, with Grimme's free-rotor entropy for soft modes, at 1 mol/L. Each state is the lowest arrangement that was found for it, with no symmetry number or entropy of conformers, so values are for one bond. Changes of conformer and of hydrogen bonds, the moves of protons away from an intermediate's centre or within the reactants' and products' complexes, and a metal's uptake of water are all taken to be fast.", "barriers_and_rates": "The barrier is the largest rise in free energy along the path, from the separate reactants, their complex, or any intermediate that is reached before that rise's top. B3LYP-D4, with estimated thermal terms, judges which minima off the path are so reached. But where such a minimum seemed deep enough to raise the barrier, and its way in lay within about 30 kJ/mol of that top, ωB97M-V at 25 °C settles it for all methods. Every method's barrier is along the path that is lowest by ωB97M-V, which needn't be its own lowest. Rates are Eyring's, with no tunnelling or recrossing. The continuum is that of pure water at 25 °C at every temperature, which is a rough stand-in for a hot or concentrated bath, and its own entropy is counted in the energy. Bringing molecules together costs a gas's entropy here, so a barrier from the separate reactants probably grows too fast with temperature, by roughly 15 kJ/mol in 100 K, and these rates give no reliable activation energy."}, "known_errors": "These calculations missed their check against measurements, in every method. On 31 measured rates of molecules in water, ωB97M-V's barriers are 13 kJ/mol (17%) off on average, which is over a hundredfold in rate. It orders 49 of 53 clearly different pairs of molecules' rates rightly, but its differences are about as far off as the measured ones are large. Against 19 etch rates of Si, Ge and their compounds, each taken as one site's barrier, it's 27 kJ/mol (30%) off, and orders only 16 of 21 clear pairs rightly, so it doesn't predict selectivities. Its 22 activation energies are 30 kJ/mol (51%) too low on average. No molecule tested an oxidation, fluoride's attack on Si, or any bond of Si or Ge but Si–O, and nothing tested HfO₂, ZrO₂, a low-k film or any III–V compound but AlN. The continuum alone hydrates a small ion too weakly, so with few waters the separate reactants lie too high, by tens of kJ/mol where there are none, and the levels above them are too low. The barrier can still be much higher, with so little water to carry a proton or hydrate the group that leaves. In our own tests, three new searches in place of the one, with an earlier and less thorough way of following them up, moved 102 barriers by 4 kJ/mol (6%) on average, 13 of them by over 10, and by at most 26. Converging and vibrating the structures again in a triple-zeta basis on every atom moved 21 smaller cases' barriers by 1.2 kJ/mol (1.4%) on average, and by at most 4. The forces leave out the grid's response. Adding it, on a finer grid, moved 34 structures' free energies by 0.3 kJ/mol on average (0.4% of a typical barrier), and by at most 3.", "separate_reactants": {"about": "The zero of every level is the cluster alone at 1 mol/L, and the etchant together with its waters at 1 mol/L, each in the continuum.", "cluster": {"centre": "Si2", "centre's_charge": 0.22, "centre's_neighbours": [{"atoms": "Si2–Cl5", "group": "Cl, which leaves", "length_ang": 2.128, "bond_order": 0.82, "charge": -0.38, "hydrogen_bonds_accepted": 0}, {"atoms": "Si2–Si1", "group": "SiH₃", "length_ang": 2.348, "bond_order": 0.97, "charge": 0.42, "angle_from_the_leaving_atom": 107}, {"atoms": "Si2–Si3", "group": "SiH₃", "length_ang": 2.348, "bond_order": 0.97, "charge": 0.41, "angle_from_the_leaving_atom": 106}, {"atoms": "Si2–Si4", "group": "SiH₃", "length_ang": 2.348, "bond_order": 0.97, "charge": 0.42, "angle_from_the_leaving_atom": 107}], "highest_filled_eV": -9.617, "lowest_empty_eV": 0.582}, "etchant_with_its_waters": {"molecules": "F⁻ + H₂O", "highest_filled_eV": -10.599}}, "mechanism": "associative: the centre takes a new group, and the bond breaks afterwards", "lowest_path_found": [{"point": "the reactants' complex", "molecules": "Si₄H₉Cl + F⁻ + H₂O", "free_energy_at_25_C_kJ_per_mol": {"ωB97M-V": 18.7, "PBE0-D3(BJ)": 26.4, "r²SCAN-D4": 19.0, "LC-ωPBE-D3(BJ)": 26.7, "CCSD(T)": 24.9, "ωB97M-V in C-PCM": 19.4}, "energy_without_thermal_terms_by_ωB97M-V_kJ_per_mol": -25.7, "centre": "Si2", "centre's_charge": 0.26, "centre's_neighbours": [{"atoms": "Si2–Cl5", "group": "Cl, which leaves", "length_ang": 2.144, "bond_order": 0.81, "charge": -0.38, "hydrogen_bonds_accepted": 0}, {"atoms": "Si2–Si1", "group": "SiH₃", "length_ang": 2.34, "bond_order": 0.97, "charge": 0.45, "angle_from_the_leaving_atom": 107}, {"atoms": "Si2–Si3", "group": "SiH₃", "length_ang": 2.351, "bond_order": 0.96, "charge": 0.39, "angle_from_the_leaving_atom": 103}, {"atoms": "Si2–Si4", "group": "SiH₃", "length_ang": 2.34, "bond_order": 0.97, "charge": 0.44, "angle_from_the_leaving_atom": 107}]}, {"point": "held point 1", "what": "No clearly lower saddle was found for this part, in which Si2–F6 forms. So B3LYP-D4 held that bond at a series of lengths, and relaxed each structure from its neighbour, starting from an arrangement that the learned potential had searched for. This is that scan's highest point.", "scan's_lengths_ang": [1.72, 1.8, 1.96, 2.12, 2.29, 2.45, 2.61, 2.77, 2.93, 3.09, 3.25, 3.42], "scan's_B3LYP-D4_energies_above_a_minimum_with_the_bond_whole_kJ_per_mol": [0.1, 3.0, 24.4, 35.1, 41.6, 47.4, 53.4, 60.0, 65.4, 69.9, 73.8, 74.8], "free_energy_at_25_C_kJ_per_mol": {"ωB97M-V": 22.3, "PBE0-D3(BJ)": 28.1, "r²SCAN-D4": 21.5, "LC-ωPBE-D3(BJ)": 27.9, "CCSD(T)": 26.8, "ωB97M-V in C-PCM": 26.2}, "energy_without_thermal_terms_by_ωB97M-V_kJ_per_mol": -23.5, "centre": "Si2", "centre's_charge": 0.23, "centre's_neighbours": [{"atoms": "Si2–Cl5", "group": "Cl, which leaves", "length_ang": 2.141, "bond_order": 0.8, "charge": -0.39, "hydrogen_bonds_accepted": 0}, {"atoms": "Si2–Si1", "group": "SiH₃", "length_ang": 2.348, "bond_order": 0.97, "charge": 0.41, "angle_from_the_leaving_atom": 105}, {"atoms": "Si2–Si3", "group": "SiH₃", "length_ang": 2.345, "bond_order": 0.97, "charge": 0.43, "angle_from_the_leaving_atom": 105}, {"atoms": "Si2–Si4", "group": "SiH₃", "length_ang": 2.345, "bond_order": 0.97, "charge": 0.43, "angle_from_the_leaving_atom": 105}, {"atoms": "Si2–F6", "group": "F", "length_ang": 3.416, "bond_order": 0, "charge": -0.8, "hydrogen_bonds_accepted": 1, "angle_from_the_leaving_atom": 140}], "other_imaginary_modes_counted_as_real_per_cm": ["23i"]}, {"point": "intermediate 1", "what": "an adduct", "molecules": "Si₄H₉ClF⁻ + H₂O", "free_energy_at_25_C_kJ_per_mol": {"ωB97M-V": -67.3, "PBE0-D3(BJ)": -53.7, "r²SCAN-D4": -61.0, "LC-ωPBE-D3(BJ)": -52.0, "CCSD(T)": -63.0, "ωB97M-V in C-PCM": -75.9}, "energy_without_thermal_terms_by_ωB97M-V_kJ_per_mol": -115.0, "centre": "Si2", "centre's_charge": 0.47, "centre's_neighbours": [{"atoms": "Si2–Cl5", "group": "Cl, which leaves", "length_ang": 2.727, "bond_order": 0.24, "charge": -0.71, "hydrogen_bonds_accepted": 0}, {"atoms": "Si2–Si1", "group": "SiH₃", "length_ang": 2.339, "bond_order": 0.97, "charge": 0.39, "angle_from_the_leaving_atom": 79}, {"atoms": "Si2–Si3", "group": "SiH₃", "length_ang": 2.339, "bond_order": 0.97, "charge": 0.39, "angle_from_the_leaving_atom": 79}, {"atoms": "Si2–Si4", "group": "SiH₃", "length_ang": 2.339, "bond_order": 0.97, "charge": 0.4, "angle_from_the_leaving_atom": 79}, {"atoms": "Si2–F6", "group": "F", "length_ang": 1.723, "bond_order": 0.47, "charge": -0.62, "hydrogen_bonds_accepted": 1, "angle_from_the_leaving_atom": 180}]}, {"point": "held point 2", "what": "No clearly lower saddle was found for this part, in which Si2–Cl5 breaks. So B3LYP-D4 held that bond at a series of lengths, and relaxed each structure from its neighbour, starting from an arrangement that the learned potential had searched for. All of that scan lies under a minimum with the bond whole, in another arrangement, so this is that minimum, with the bond held. Any barrier between the two arrangements isn't counted.", "scan's_lengths_ang": [2.73, 2.88], "scan's_B3LYP-D4_energies_above_a_minimum_with_the_bond_whole_kJ_per_mol": [-4.0, -5.4], "free_energy_at_25_C_kJ_per_mol": {"ωB97M-V": -66.8, "PBE0-D3(BJ)": -53.2, "r²SCAN-D4": -60.5, "LC-ωPBE-D3(BJ)": -51.5, "CCSD(T)": -62.5, "ωB97M-V in C-PCM": -75.4}, "energy_without_thermal_terms_by_ωB97M-V_kJ_per_mol": -115.0, "centre": "Si2", "centre's_charge": 0.47, "centre's_neighbours": [{"atoms": "Si2–Cl5", "group": "Cl, which leaves", "length_ang": 2.727, "bond_order": 0.24, "charge": -0.71, "hydrogen_bonds_accepted": 0}, {"atoms": "Si2–Si1", "group": "SiH₃", "length_ang": 2.339, "bond_order": 0.97, "charge": 0.39, "angle_from_the_leaving_atom": 79}, {"atoms": "Si2–Si3", "group": "SiH₃", "length_ang": 2.339, "bond_order": 0.97, "charge": 0.39, "angle_from_the_leaving_atom": 79}, {"atoms": "Si2–Si4", "group": "SiH₃", "length_ang": 2.339, "bond_order": 0.97, "charge": 0.4, "angle_from_the_leaving_atom": 79}, {"atoms": "Si2–F6", "group": "F", "length_ang": 1.723, "bond_order": 0.47, "charge": -0.62, "hydrogen_bonds_accepted": 1, "angle_from_the_leaving_atom": 180}]}, {"point": "the products' complex", "molecules": "Si₄H₉F + Cl⁻ + H₂O", "free_energy_at_25_C_kJ_per_mol": {"ωB97M-V": -72.7, "PBE0-D3(BJ)": -60.0, "r²SCAN-D4": -66.8, "LC-ωPBE-D3(BJ)": -58.1, "CCSD(T)": -69.0, "ωB97M-V in C-PCM": -79.3}, "energy_without_thermal_terms_by_ωB97M-V_kJ_per_mol": -121.9, "centre": "Si2", "centre's_charge": 0.51, "centre's_neighbours": [{"atoms": "Si2–Cl5", "group": "Cl, which leaves", "length_ang": 2.899, "bond_order": 0.17, "charge": -0.7, "hydrogen_bonds_accepted": 1}, {"atoms": "Si2–Si1", "group": "SiH₃", "length_ang": 2.344, "bond_order": 0.97, "charge": 0.39}, {"atoms": "Si2–Si3", "group": "SiH₃", "length_ang": 2.345, "bond_order": 0.97, "charge": 0.39}, {"atoms": "Si2–Si4", "group": "SiH₃", "length_ang": 2.344, "bond_order": 0.97, "charge": 0.39}, {"atoms": "Si2–F6", "group": "F", "length_ang": 1.688, "bond_order": 0.52, "charge": -0.63, "hydrogen_bonds_accepted": 0}]}], "barrier": {"at_25_C_kJ_per_mol": {"ωB97M-V": 22.3, "PBE0-D3(BJ)": 28.1, "r²SCAN-D4": 21.5, "LC-ωPBE-D3(BJ)": 27.9, "CCSD(T)": 26.8, "ωB97M-V in C-PCM": 26.2}, "range_over_the_methods_kJ_per_mol": 6.6, "that_range_as_percent_of_ωB97M-V's_barrier": 30, "by_ωB97M-V_it_runs": "from the separate reactants to held point 1", "its_parts_by_ωB97M-V_kJ_per_mol": {"energy_in_a_vacuum": -107.2, "the_continuum": 83.7, "zero_point_energy": 4.8, "thermal_enthalpy": 1.3, "minus_T_times_entropy": 39.7}, "the_same_rise_by_the_structures'_B3LYP-D4_kJ_per_mol": 31.0}, "rates": [{"celsius": 25, "barrier_by_ωB97M-V_kJ_per_mol": 22.3, "log10_of_the_rate_per_second_with_1_mol_per_L_of_etchant": {"ωB97M-V": 8.9, "PBE0-D3(BJ)": 7.9, "r²SCAN-D4": 9.0, "LC-ωPBE-D3(BJ)": 7.9, "CCSD(T)": 8.1, "ωB97M-V in C-PCM": 8.2}, "log10_of_the_dilute_rate_constant_from_the_separate_reactants_by_ωB97M-V_L_per_mol_s": 8.9}, {"celsius": 80, "barrier_by_ωB97M-V_kJ_per_mol": 30.1, "log10_of_the_rate_per_second_with_1_mol_per_L_of_etchant": {"ωB97M-V": 8.4, "PBE0-D3(BJ)": 7.6, "r²SCAN-D4": 8.5, "LC-ωPBE-D3(BJ)": 7.6, "CCSD(T)": 7.7, "ωB97M-V in C-PCM": 7.8}}], "net_reaction": {"about": "That bond's reaction with the neutral reagent, between separate molecules in the continuum with no explicit water, each at 1 mol/L but for water, which is pure. Against eight measured equilibria, ωB97M-V's net reactions are 28 kJ/mol (109%) too favourable for the four in which HF replaces a borate's OH, and 6 (47%) off on average for the rest. Against the NBS tables (Wagman et al., J. Phys. Chem. Ref. Data 11, Suppl. 2, 1982), ωB97M-V in SMD hydrates a lone HF 14 kJ/mol (43%) too weakly, and a water 4 kJ/mol (16%) too strongly, which by itself makes the side with HF too high.", "smiles": "F + [SiH3][Si]([SiH3])([SiH3])Cl >> Cl + F[Si]([SiH3])([SiH3])[SiH3]", "free_energy_at_25_C_kJ_per_mol": {"ωB97M-V": -9.4, "PBE0-D3(BJ)": -1.6, "r²SCAN-D4": -11.5, "LC-ωPBE-D3(BJ)": -6.6, "CCSD(T)": -6.7, "ωB97M-V in C-PCM": -12.8}, "energy_without_thermal_terms_by_ωB97M-V_kJ_per_mol": -3.2}, "starts_in_the_search": 11629, "doubts": ["Some of these results are doubtful; see the notes after them."], "series": ["Si–Cl, with H or SiH₃ on the centre, in which what changes is the number of SiH₃ groups on the centre", "Si(SiH₃)₃–Cl with each etchant"], "structures_ang": {"the separate cluster": ["Si 0.657 1.879 1.065", "Si -0.379 0.236 -0.254", "Si 1.070 -0.647 -1.876", "Si -1.388 -1.443 1.040", "Cl -1.948 1.209 -1.313", "H -0.328 2.460 2.014", "H 1.196 2.957 0.197", "H 1.770 1.257 1.828", "H 1.616 0.451 -2.715", "H 2.188 -1.349 -1.195", "H 0.336 -1.608 -2.739", "H -2.103 -2.399 0.157", "H -0.334 -2.166 1.799", "H -2.352 -0.836 1.992"], "the reactants' complex": ["Si 1.080 1.529 -0.951", "Si 0.314 -0.105 0.538", "Si 1.107 0.267 2.719", "Si -1.993 -0.493 0.506", "Cl 1.260 -1.947 -0.018", "F -1.158 0.369 -1.960", "O -0.385 -1.678 -3.198", "H 2.331 2.106 -0.359", "H 0.135 2.666 -1.067", "H 1.476 0.984 -2.270", "H 0.717 -0.849 3.622", "H 0.533 1.530 3.258", "H 2.590 0.384 2.729", "H -2.375 -0.996 1.865", "H -2.764 0.758 0.308", "H -2.392 -1.556 -0.445", "H 0.220 -2.118 -2.584", "H -0.696 -0.851 -2.694"], "held point 1": ["Si 1.708 -1.736 -0.143", "Si -0.457 -0.943 0.301", "Si -1.510 -0.144 -1.635", "Si -0.538 0.450 2.185", "Cl -1.564 -2.688 0.860", "F -0.912 2.421 -0.079", "O 1.500 2.385 -0.705", "H 1.646 -2.810 -1.170", "H 2.564 -0.631 -0.649", "H 2.313 -2.292 1.095", "H -0.630 0.749 -2.425", "H -1.794 -1.344 -2.476", "H -2.809 0.503 -1.334", "H -0.318 -0.448 3.358", "H -1.873 1.073 2.356", "H 0.543 1.461 2.200", "H 1.627 1.617 -1.280", "H 0.504 2.376 -0.459"], "intermediate 1": ["Si 1.805 -1.105 -0.204", "Si -0.202 -0.039 0.348", "Si -1.752 0.203 -1.387", "Si -1.068 -0.462 2.479", "Cl -1.048 -2.614 0.057", "F 0.338 1.588 0.527", "O 1.617 2.705 -1.696", "H 2.173 -2.144 0.793", "H 1.741 -1.733 -1.549", "H 2.929 -0.120 -0.240", "H -3.116 -0.215 -0.970", "H -1.847 1.632 -1.813", "H -1.358 -0.581 -2.586", "H -0.920 0.740 3.356", "H -0.352 -1.578 3.150", "H -2.518 -0.784 2.427", "H 2.398 2.142 -1.799", "H 1.181 2.366 -0.892"], "held point 2": ["Si 1.805 -1.105 -0.204", "Si -0.202 -0.039 0.348", "Si -1.752 0.203 -1.387", "Si -1.068 -0.462 2.479", "Cl -1.048 -2.614 0.057", "F 0.338 1.588 0.527", "O 1.617 2.705 -1.696", "H 2.173 -2.144 0.793", "H 1.741 -1.733 -1.549", "H 2.929 -0.120 -0.240", "H -3.116 -0.215 -0.970", "H -1.847 1.632 -1.813", "H -1.358 -0.581 -2.586", "H -0.920 0.740 3.356", "H -0.352 -1.578 3.150", "H -2.518 -0.784 2.427", "H 2.398 2.142 -1.799", "H 1.181 2.366 -0.892"], "the products' complex": ["Si -1.364 -0.426 1.679", "Si -0.941 0.481 -0.441", "Si -0.332 2.745 -0.436", "Si 0.313 -0.877 -1.883", "Cl 1.676 0.468 0.806", "F -2.464 0.494 -1.168", "O 2.402 -2.562 1.293", "H -1.026 0.526 2.769", "H -2.821 -0.734 1.807", "H -0.632 -1.698 1.903", "H 0.894 2.997 -1.238", "H -1.427 3.558 -1.047", "H -0.123 3.263 0.940", "H -0.553 -1.335 -3.011", "H 1.461 -0.148 -2.482", "H 0.819 -2.098 -1.203", "H 1.956 -3.036 0.575", "H 2.165 -1.619 1.136"]}, "notes_on_the_results": {"doubts": ["The highest point of the climb is held point 1, and no saddle, so the barrier is only a rough one."]}, "run_times": ["search by a learned potential (OrbMol-v2) plus a model of solvation, 6 runs (4 to 18 atoms): 19 to 873 s each on 16 vCPUs (AMD EPYC, Intel Xeon).", "convergence of saddles, with the descents to their ends, by B3LYP-D4 in C-PCM water, in PySCF, 2 runs (18 atoms): 567 to 1,043 s each on 8 vCPUs (AMD EPYC).", "relaxation of the lowest candidates by B3LYP-D4 in C-PCM water, in PySCF, 3 runs (18 atoms): 270 to 284 s each on 8 vCPUs (AMD EPYC).", "vibrations by B3LYP-D4 in C-PCM water, in PySCF, 8 runs (14 to 18 atoms): 146 to 435 s each on 16 vCPUs (AMD EPYC, Intel Xeon).", "def2-TZVPD single points in PySCF, in four functionals in SMD water, and in ωB97M-V also in C-PCM and a vacuum, 11 runs (2 to 18 atoms): 9 to 379 s each on 4 vCPUs (AMD EPYC).", "relaxed scan of a bond by B3LYP-D4 in C-PCM water, in PySCF, 2 runs (18 atoms): 82 to 758 s each on 8 vCPUs (AMD EPYC).", "relaxation of the lowest candidates by B3LYP-D4 in C-PCM water, in PySCF, 5 runs (2 to 14 atoms): 12 to 28 s each on 4 vCPUs (AMD EPYC).", "search by a learned potential (OrbMol-v2) plus a model of solvation, 3 runs (2 to 4 atoms): 9 to 11 s each on 4 vCPUs (AMD EPYC).", "vibrations by B3LYP-D4 in C-PCM water, in PySCF, 3 runs (2 to 4 atoms): 7 s each on 4 vCPUs (AMD EPYC)."]}